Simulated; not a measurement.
{"formula": "BaWO4", "space_group": "I4_1/a", "property": "point defect", "of": {"defect": "interstitial O"}, "method": {"name": "HSE06 supercell at one k-point, with the atoms held where r²SCAN left them after a search in PBEsol, and corrected for its size", "program": "VASP 6.6.1, with our DFT code for the band gap and the permittivities, and pydefect 0.10.1 for the correction", "known_error": "This sort of defect wasn't checked systematically, but donors' levels deeper than 0.1 eV were 0.3 eV from measured ones on average, and anion vacancies' 0.5 eV."}, "notes": ["Charges from +4 to −2 were calculated, in a supercell of 60 atoms whose images lie 10.9 Å apart. There, at one mean-value k-point, away from Γ, VASP relaxed 23 defect structures with PBEsol, and then, with r²SCAN, the best at each charge that the defect held. A relaxation stops, often at its first step in the second functional, once it is predicted to gain under 4 meV more in the first or 8 meV in the second, and that gain is counted. One that runs out of steps may have up to 50 meV left. The size correction (after Kumagai and Oba) uses a static permittivity of 7.6 to 9.2 by axis.", "Each charge's spin was chosen in PBEsol, at a k-point that splits degenerate levels, so a higher one may be the true one. Only its likeliest places were calculated, so a lower one may have been missed. Only the nearest neighbours are listed, so longer bonds may be left out.", "The remaining notes are on the crystal's structure and ground state.", "In a wide-gap oxide of Ti, V, Nb, Ta, Mo or W, the gap in r²SCAN is typically 0 to 15% below the measured edge of absorption, by our tests."], "caution": "Some of these results are doubtful; see the notes after them.", "values": {"host_band_gap_eV": 6.32, "stable_charges": null, "transition_levels": [{"charges": "+3/0", "above_valence_band_eV": null, "below_conduction_band_eV": null}, {"charges": "0/-1", "above_valence_band_eV": 3.28, "below_conduction_band_eV": 3.04}, {"charges": "-1/-2", "above_valence_band_eV": 3.35, "below_conduction_band_eV": 2.97}]}, "structure": {"origin_choice": 2, "cell": {"a": 5.644, "c": 12.683}, "sites": [["Ba", "4a", 0, 0.25, 0.125], ["W", "4b", 0, 0.25, 0.625], ["O", "16f", 0.125, 0.0197, 0.7036]], "relaxed_in": "r²SCAN", "starting_structure": "a calculated one from the Materials Project"}, "ground_state": {"method": "r²SCAN", "program": "our DFT code", "energy_above_hull_meV_per_atom": 0, "magnetic_order": "none"}, "notes_on_the_results": {"notes": ["VASP then ran HSE06 on six of the defect's structures and on the perfect cell, with the atoms held. Those are the states that were stable in r²SCAN or might become so, and the hybrid hasn't tested any other charge. The valence-band top is the perfect cell's highest level, moved by r²SCAN's step from its k-point to the true top, and the gap of 6.3 eV is HSE06's by our DFT code. These values leave out spin–orbit coupling, which narrows the ground state's gap by 0.05 eV.", "The study in r²SCAN has these doubts. The closed shell at a charge of +2 came out unstable beside a stable open one, from whose structure it wasn't started. So a lower form or spin of it may have been missed, and its energy and levels aren't settled. The hybrid ran only on its structures, so a level beside a charge of +2 isn't settled here either.", "As the Fermi level rises through the gap, the defect's charge seems to go from +3 to 0, then −1, then −2. (+3/0) isn't settled, and came out 0.85 eV above the valence-band top and 5.47 eV below the conduction-band bottom. It takes more than one electron at once (negative U), and there the charge +2 lies 0.20 eV higher and +1 lies 0.07 eV higher. (0/−1) lies 3.28 eV above the valence-band top and 3.04 eV below the conduction-band bottom. (−1/−2) lies 3.35 eV above the valence-band top and 2.97 eV below the conduction-band bottom.", "Counting from the valence-band top, the study from r²SCAN's energies, in the same gap, has (+3/+1) at 0.70 eV; (+1/0) at 0.90 eV; (0/−1) at 3.01 eV; (−1/−2) at 3.34 eV. Not all of that study's levels are settled.", "At a charge of −2, it has 2 W at 2.03 to 2.08 Å and 1 Ba at 2.78 Å, and 2 O atoms have moved 0.8 to 0.9 Å away from it. At a charge of −1, with one unpaired electron and 87% of the atoms' spin on two O, it has 1 W at 1.94 Å, 1 O at 2.12 Å and 2 Ba at 2.74 to 2.80 Å, and one O atom has moved 1.1 Å away from it. At a charge of 0, it has 1 O at 1.54 Å, and one O atom has moved 0.7 Å away from it. At a charge of +3, with one unpaired electron and 94% of the atoms' spin on three O, it has 2 O at 1.38 Å, and one O atom has moved 1.2 Å towards it.", "At a charge of +1, HSE06 leaves a force of 2.2 eV/Å, net of any in the perfect cell, on an atom of a localised state that misses being stable by 0.07 eV, so that state might gain up to some tenths of an eV by relaxing.", "The charge −1 is stable by only 0.04 eV, which is within this method's error, so it may not be stable at all. In such a compound of W, HSE06's gap may be too wide as well as too narrow, and the levels' depths err with it.", "The remaining notes are on the crystal's structure and ground state.", "The crystal's relaxation began in space group C2/c with 12 atoms in the primitive cell, and ended within 0.03 Å of the higher symmetry of space group I4_1/a."]}, "run_times": {"this_property": ["Our DFT code, r²SCAN single point, 2 runs (12 atoms): 8 s (45 k-points) and 17 s (180 k-points) on 4 vCPUs (AMD EPYC).", "Our DFT code, HSE06 single point with band energies (12 atoms, 32 k-points, bands at 6 k-points): 72 s on 16 vCPUs (AMD EPYC).", "Our DFT code, r²SCAN single point with band energies (12 atoms, 112 k-points, bands at 4 k-points): 10 s on 4 vCPUs (AMD EPYC).", "Our DFT code, r²SCAN DFPT Γ-point phonons, permittivity and Born charges with their ground state (12 atoms, 45 k-points, further k-points of its own for the field's response): 12 s on 16 vCPUs (AMD EPYC).", "pydefect, finite-size charge corrections, 29 runs: 2 to 3 s each on 4 vCPUs, summing to 63 s.", "Its runs, timed or not, include those on the perfect crystal, and the semilocal search for the defect's structures."]}}